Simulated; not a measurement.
{"formula": "Tb5Ir4Ge10", "space_group": "P4/mbm", "property": "orbital make-up of the electronic states", "method": {"name": "r²SCAN, with Löwdin's projections of the states", "program": "our DFT code", "known_error": "In our tests on 61 crystals, our DFT code and VASP agreed within 0.05 eV on a centre and 1 point on a share nine times in ten, but another choice of orbitals often changes a share by 10 to 60% of itself, and typically moves a centre by 0.1 eV, or by 0.3 for an early metal's d and 0.7 for a metal's p."}, "notes": ["Our DFT code projects the states on free atoms' orbitals, made orthogonal by Löwdin's method, and our own script averages over energy, so counts and shares are approximate.", "A shell's centre is the mean energy of the middle 80% of its filled states, over all its element's atoms, and its marks are the means around their 10% and 90% points. Its count includes its share of the bonds, so a formally empty shell has one too.", "Energies are from the Fermi level, and states are counted down to −12 eV, or −17 for Tb 5d, Ge 4s and Ge 4p. A shell may have gaps between its marks, so its centre is a mean and needn't be a level. Weight in a distant band can pull a mark far out, and the centre too.", "Densities of states are of both spins, and are converged to about 5%, except beside narrow peaks and in dips. Those at the Fermi level are averaged over about 0.1 eV, so beside a steep edge they take in its tail.", "The rest of the states lies in shells that aren't named, such as most elements' outer s, or in no orbital, as between the atoms. Most metals' empty p shells aren't projected on, so their neighbours' counts and shares take in part of that weight.", "The d shell of Tb is wide enough to take in part of the neighbours' states, so its weight in the filled states and at the Fermi level can be too high.", "These states are calculated without spin–orbit coupling, which would split Ir 5d.", "The remaining notes are on the crystal's structure and ground state.", "Tb is calculated as trivalent, with its 4f electrons held in the core, so their moment and levels are left out. Its PAW file is pslibrary's, regenerated with an added f projector that was set by agreement with VASP.", "The ground state's values with spin–orbit coupling are our DFT code's without it, plus the changes that VASP finds in r²SCAN, since our DFT code can't add it with our PAW files that hold 4f electrons in the core."], "values": {"filled_shells": {"Tb 5d": {"electrons_per_atom": 2.2, "centre_eV": -2.95, "lower_mark_eV": -8.7, "upper_mark_eV": -0.5}, "Ir 5d": {"electrons_per_atom": 8.1, "centre_eV": -3.25, "lower_mark_eV": -5.4, "upper_mark_eV": -1.2}, "Ge 4s": {"electrons_per_atom": 1.4, "centre_eV": -8.98, "lower_mark_eV": -11.1, "upper_mark_eV": -3.9}, "Ge 4p": {"electrons_per_atom": 2.8, "centre_eV": -3.4, "lower_mark_eV": -7.1, "upper_mark_eV": -0.9}}, "states_at_the_fermi_level_per_eV_per_atom": 0.34, "mean_states_per_eV_per_atom_in_ranges_from_the_fermi_level": {"−1.5 to 0 eV": 0.53, "−0.3 to 0 eV": 0.38, "0 to 0.3 eV": 0.35, "0 to 1.5 eV": 0.26}, "shares_at_the_fermi_level_percent": {"Ge 4p": 35, "Tb 5d": 31, "Ir 5d": 23, "Ge 4s": 4, "the rest": 6}, "states_at_the_fermi_level_per_eV_per_atom_of_its_element": {"Tb 5d": 0.41, "Ir 5d": 0.38, "Ge 4s": 0.026, "Ge 4p": 0.23}}, "structure": {"cell": {"a": 12.97, "c": 4.332}, "sites": [["Tb", "2a", 0, 0, 0], ["Tb", "4h", 0.1148, 0.6148, 0.5], ["Tb", "4h", 0.326, 0.826, 0.5], ["Ir", "8i", 0.0202, 0.2452, 0], ["Ge", "4g", 0.4327, 0.9327, 0], ["Ge", "8i", 0.1635, 0.7993, 0], ["Ge", "8j", 0.0046, 0.157, 0.5]], "relaxed_in": "r²SCAN", "starting_structure": "a calculated one from the Materials Project"}, "ground_state": {"method": "r²SCAN", "program": "our DFT code", "energy_above_hull_meV_per_atom": 8, "magnetic_order_without_4f_moments": "none"}, "notes_on_the_results": {"notes": ["Within 1.5 eV of the Fermi level the density of states, per eV and atom and averaged over about 0.1 eV, is highest (0.77) at −1.40 eV. Within 1.5 eV of the Fermi level it is lowest (0.18) at +0.90 eV."]}, "run_times": {"this_property": ["Our DFT code, r²SCAN single point with density of states (38 atoms, 72 k-points, 375-point k-mesh for the density of states): 84 s on 16 vCPUs (AMD EPYC)."]}}